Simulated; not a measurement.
{"formula": "SrCoRuAs2", "space_group": "I-4m2", "property": "plasma frequency and Fermi velocity", "method": {"name": "r²SCAN", "program": "The DFT code and BoltzTraP2 26.3.1", "known_error": "In our tests on 28 metals, its plasma frequencies missed the measured ones by 13% in the median and were mostly too high, most of all in the magnets Fe and FeSn, at 1.7 and 2.6 times the measured."}, "notes": ["BoltzTraP2 interpolated the bands from 210 irreducible k-points. The sums over the Fermi surface are at 300 K, without spin–orbit coupling. The plasma frequency is Drude's, unscreened. All electrons are taken to have one mean free path λ, which isn't calculated. Correlations that make electrons heavier are left out.", "The remaining notes are on the crystal's structure and ground state.", "r²SCAN puts the magnetic metals Cr, Fe and Co too low in energy beside many of their compounds, so one that has been made can seem unstable, most of all where that element is among its competing phases."], "values": {"plasma_frequency_eV": 3.2, "rms_fermi_velocity_1e5_m_per_s": 4.3, "resistivity_times_mean_free_path_1e-16_ohm_m2": 22.3, "lowest_plasma_frequency_eV": 2.15, "highest_plasma_frequency_eV": 3.62, "resistivity_times_mean_free_path_along_best_axis_1e-16_ohm_m2": 18.4, "resistivity_times_mean_free_path_along_worst_axis_1e-16_ohm_m2": 38.7}, "structure": {"cell": {"a": 3.969, "c": 12.112}, "sites": [["Sr", "2a", 0, 0, 0], ["Co", "2c", 0, 0.5, 0.25], ["Ru", "2d", 0, 0.5, 0.75], ["As", "4e", 0, 0, 0.3568]], "relaxed_in": "r²SCAN", "starting_structure": "a calculated one, made by putting other elements into a structure from the Materials Project or the Crystallography Open Database and relaxing it with the learned potential PET-OMat"}, "ground_state": {"method": "r²SCAN", "program": "dft", "energy_above_hull_meV_per_atom": 21, "magnetic_order": "none"}, "notes_on_the_results": {"notes": ["The plasma frequency is 3.62 eV in the ab plane and 2.15 along c, with a root mean square of 3.20. On their own k-mesh, these sums have 0.41 states per eV and atom at the Fermi level.", "The resistivity times λ is 18.4 × 10⁻¹⁶ Ω m² in the ab plane and 38.7 along c, with a harmonic mean of 22.3."]}, "run_times": {"this_property": ["r²SCAN single point with band energies, 3 runs (5 atoms, 512 k-points): from 14 s (bands at 87 k-points) to 37 s (bands at 320 k-points) on 4 vCPUs (AMD EPYC), summing to 72 s.", "BoltzTraP2, band interpolation and Boltzmann transport, 2 runs (5 atoms, 4 bands): 3 s (87 irreducible k-points) and 3 s (210 irreducible k-points) on 4 vCPUs (AMD EPYC).", "Together these used 5.2 vCPU-minutes."]}}